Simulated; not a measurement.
{"series": "A film of a polar (Pca2₁) fluorite-type crystal (001), 8 cation planes thick, at the polar bulk's lattice, between Ti-ended TiN(111) electrodes, with 1/2 H added for each outermost cation at the top face", "what_changes": "the film", "about": "These values are gathered from the members' own records, and the series may have further members that aren't given here. A pair of members is compared in the methods that have both. The methods disagree on it if two put it in opposite orders, each by more than any stated margin, and it's otherwise too close to tell if one is within that margin. Signs are counted likewise. A percentage is null where the mean size is within the margin. Agreement between methods doesn't show that they're right.", "quantities": [{"quantity": "the electron barrier at the top electrode, with the polarisation pointing towards it, with HSE06's band edges, in eV", "methods_and_checks": ["Each is a shorted, periodic stack at 0 K, relaxed in r²SCAN+rVV10 in VASP from one domain, with interfaces that the learned potential PET-MAD proposed. The other methods are single points on that structure. The electrodes are strained onto the film, by amounts and in cells that can differ between members. An alloy is one ordered arrangement. A stack with an electrode of pure Fe, Co or Ni has collinear spin, and any other has no spin, even if it's magnetic. A barrier is the distance from the Fermi level to the film's band edge, extrapolated to its outermost cations along the straight line of the electrostatic potential at its middle's atoms, whose slope is the field. In a polar (001) fluorite that line is fitted with a tail from each face, which falls to 31% a plane, so its field is the one that the middle would have without the faces' distortions. The values with HSE06's edges are r²SCAN+rVV10's, moved by HSE06's shift of the edge in the film's bulk, so for one bulk their changes are r²SCAN+rVV10's own. These ideal interfaces miss our marks against measured ones, which are rough, oxidised and full of defects. Our 52 barriers with HSE06's edges are a mean of 0.6 eV (28%) off, counting three that we couldn't calculate as wholly wrong, and their changes between electrodes 0.47 eV (94%), with 71% of signs right. In GaN the Fermi level always came out too near the valence band, by up to 1.2 eV. In our own tests, HSE06 in the whole stack differed from its edges alone by a mean of 0.15 eV, and by up to 0.7 (25%). An electrode twice as thick moved two stacks' barriers by up to 0.07 eV (3%), and Quantum ESPRESSO matched VASP's PBEsol barriers to a mean of 0.01 eV (under 1%). Faces of nearly the same energy can have very different barriers, and the search can miss a lower one. Between HfO₂, Hf₀.₅Zr₀.₅O₂ and ZrO₂ on one electrode, beyond the usual shift between those films, 30% of the barriers differed by over 0.25 eV (14% of their mean), and the worst by 2.5 eV, which can reverse the change on switching. So such a difference may come from the face that was found, and not from the film or electrode."], "members": [{"member": "HfO₂", "note": "Its cell has 79 Å², with an electrode strained by up to 1%. It has doubts on spin.", "HSE06's edges on r²SCAN+rVV10's line-up": 2.1}, {"member": "Hf₀.₅Zr₀.₅O₂", "note": "Its cell has 79 Å², with an electrode strained by up to 1%. The film is reconstructed at the face that the polarisation points towards, which can move a barrier by several tenths of an eV. It has doubts on spin.", "HSE06's edges on r²SCAN+rVV10's line-up": 1.89}, {"member": "ZrO₂", "note": "Its cell has 80 Å², with an electrode strained by up to 2%. The film is reconstructed at the face that the polarisation points towards, which can move a barrier by several tenths of an eV. It has doubts on spin, carriers that may spill into the film in r²SCAN+rVV10 and a barrier that electrons in the film probably pin.", "HSE06's edges on r²SCAN+rVV10's line-up": 1.06}]}, {"quantity": "the electron barrier at the top electrode, with the polarisation pointing towards it, in eV", "methods_and_checks": ["Each is a shorted, periodic stack at 0 K, relaxed in r²SCAN+rVV10 in VASP from one domain, with interfaces that the learned potential PET-MAD proposed. The other methods are single points on that structure. The electrodes are strained onto the film, by amounts and in cells that can differ between members. An alloy is one ordered arrangement. A stack with an electrode of pure Fe, Co or Ni has collinear spin, and any other has no spin, even if it's magnetic. A barrier is the distance from the Fermi level to the film's band edge, extrapolated to its outermost cations along the straight line of the electrostatic potential at its middle's atoms, whose slope is the field. In a polar (001) fluorite that line is fitted with a tail from each face, which falls to 31% a plane, so its field is the one that the middle would have without the faces' distortions. These ideal interfaces miss our marks against measured ones, which are rough, oxidised and full of defects. Our 52 barriers with HSE06's edges are a mean of 0.6 eV (28%) off, counting three that we couldn't calculate as wholly wrong, and their changes between electrodes 0.47 eV (94%), with 71% of signs right. In GaN the Fermi level always came out too near the valence band, by up to 1.2 eV. In our own tests, HSE06 in the whole stack differed from its edges alone by a mean of 0.15 eV, and by up to 0.7 (25%). An electrode twice as thick moved two stacks' barriers by up to 0.07 eV (3%), and Quantum ESPRESSO matched VASP's PBEsol barriers to a mean of 0.01 eV (under 1%). Faces of nearly the same energy can have very different barriers, and the search can miss a lower one. Between HfO₂, Hf₀.₅Zr₀.₅O₂ and ZrO₂ on one electrode, beyond the usual shift between those films, 30% of the barriers differed by over 0.25 eV (14% of their mean), and the worst by 2.5 eV, which can reverse the change on switching. So such a difference may come from the face that was found, and not from the film or electrode."], "members": [{"member": "HfO₂", "note": "Its cell has 79 Å², with an electrode strained by up to 1%. It has doubts on spin.", "r²SCAN+rVV10": 1.68, "PBEsol": 1.48, "LDA": 1.42, "RPBE": 1.58, "TASK": 2.08}, {"member": "Hf₀.₅Zr₀.₅O₂", "note": "Its cell has 79 Å², with an electrode strained by up to 1%. The film is reconstructed at the face that the polarisation points towards, which can move a barrier by several tenths of an eV. It has doubts on spin.", "r²SCAN+rVV10": 1.47, "PBEsol": 1.27, "LDA": 1.24, "RPBE": 1.33, "TASK": 1.74}, {"member": "ZrO₂", "note": "Its cell has 80 Å², with an electrode strained by up to 2%. The film is reconstructed at the face that the polarisation points towards, which can move a barrier by several tenths of an eV. It has doubts on spin, carriers that may spill into the film in r²SCAN+rVV10 and a barrier that electrons in the film probably pin.", "r²SCAN+rVV10": 0.65, "PBEsol": 0.52, "LDA": 0.5, "RPBE": 0.55, "TASK": 0.84}], "agreement": {"margin": 0.05, "all methods": {"on_each_member's_sign": {"agree": 3, "disagree": 0}, "on_each_pair's_order": {"agree": 3, "disagree": 0}}, "PBEsol against r²SCAN+rVV10": {"on_each_member's_sign": {"agree": 3, "disagree": 0}, "on_each_pair's_order": {"agree": 3, "disagree": 0}, "mean_difference": -0.177, "mean_absolute_difference_as_percent_of_the_mean_size": 13.9, "mean_absolute_difference_in_changes_between_members_as_percent_of_their_mean_size": 6.8}, "LDA against r²SCAN+rVV10": {"on_each_member's_sign": {"agree": 3, "disagree": 0}, "on_each_pair's_order": {"agree": 3, "disagree": 0}, "mean_difference": -0.213, "mean_absolute_difference_as_percent_of_the_mean_size": 16.8, "mean_absolute_difference_in_changes_between_members_as_percent_of_their_mean_size": 10.7}, "RPBE against r²SCAN+rVV10": {"on_each_member's_sign": {"agree": 3, "disagree": 0}, "on_each_pair's_order": {"agree": 3, "disagree": 0}, "mean_difference": -0.113, "mean_absolute_difference_as_percent_of_the_mean_size": 8.9, "mean_absolute_difference_in_changes_between_members_as_percent_of_their_mean_size": 3.9}, "TASK against r²SCAN+rVV10": {"on_each_member's_sign": {"agree": 3, "disagree": 0}, "on_each_pair's_order": {"agree": 3, "disagree": 0}, "mean_difference": 0.287, "mean_absolute_difference_as_percent_of_the_mean_size": 22.6, "mean_absolute_difference_in_changes_between_members_as_percent_of_their_mean_size": 20.4}}}, {"quantity": "the electron barrier at the top electrode, with the polarisation pointing away from it, with HSE06's band edges, in eV", "methods_and_checks": ["Each is a shorted, periodic stack at 0 K, relaxed in r²SCAN+rVV10 in VASP from one domain, with interfaces that the learned potential PET-MAD proposed. The other methods are single points on that structure. The electrodes are strained onto the film, by amounts and in cells that can differ between members. An alloy is one ordered arrangement. A stack with an electrode of pure Fe, Co or Ni has collinear spin, and any other has no spin, even if it's magnetic. A barrier is the distance from the Fermi level to the film's band edge, extrapolated to its outermost cations along the straight line of the electrostatic potential at its middle's atoms, whose slope is the field. In a polar (001) fluorite that line is fitted with a tail from each face, which falls to 31% a plane, so its field is the one that the middle would have without the faces' distortions. The values with HSE06's edges are r²SCAN+rVV10's, moved by HSE06's shift of the edge in the film's bulk, so for one bulk their changes are r²SCAN+rVV10's own. These ideal interfaces miss our marks against measured ones, which are rough, oxidised and full of defects. Our 52 barriers with HSE06's edges are a mean of 0.6 eV (28%) off, counting three that we couldn't calculate as wholly wrong, and their changes between electrodes 0.47 eV (94%), with 71% of signs right. In GaN the Fermi level always came out too near the valence band, by up to 1.2 eV. In our own tests, HSE06 in the whole stack differed from its edges alone by a mean of 0.15 eV, and by up to 0.7 (25%). An electrode twice as thick moved two stacks' barriers by up to 0.07 eV (3%), and Quantum ESPRESSO matched VASP's PBEsol barriers to a mean of 0.01 eV (under 1%). Faces of nearly the same energy can have very different barriers, and the search can miss a lower one. Between HfO₂, Hf₀.₅Zr₀.₅O₂ and ZrO₂ on one electrode, beyond the usual shift between those films, 30% of the barriers differed by over 0.25 eV (14% of their mean), and the worst by 2.5 eV, which can reverse the change on switching. So such a difference may come from the face that was found, and not from the film or electrode."], "members": [{"member": "HfO₂", "note": "Its cell has 79 Å², with an electrode strained by up to 1%. It has doubts on spin.", "HSE06's edges on r²SCAN+rVV10's line-up": 1.61}, {"member": "Hf₀.₅Zr₀.₅O₂", "note": "Its cell has 79 Å², with an electrode strained by up to 1%. The film is reconstructed at the face that the polarisation points towards, which can move a barrier by several tenths of an eV. It has doubts on spin.", "HSE06's edges on r²SCAN+rVV10's line-up": 1.43}, {"member": "ZrO₂", "note": "Its cell has 80 Å², with an electrode strained by up to 2%. The film is reconstructed at the face that the polarisation points towards, which can move a barrier by several tenths of an eV. It has doubts on spin, carriers that may spill into the film in r²SCAN+rVV10 and a barrier that electrons in the film probably pin.", "HSE06's edges on r²SCAN+rVV10's line-up": 1.13}]}, {"quantity": "the electron barrier at the top electrode, with the polarisation pointing away from it, in eV", "methods_and_checks": ["Each is a shorted, periodic stack at 0 K, relaxed in r²SCAN+rVV10 in VASP from one domain, with interfaces that the learned potential PET-MAD proposed. The other methods are single points on that structure. The electrodes are strained onto the film, by amounts and in cells that can differ between members. An alloy is one ordered arrangement. A stack with an electrode of pure Fe, Co or Ni has collinear spin, and any other has no spin, even if it's magnetic. A barrier is the distance from the Fermi level to the film's band edge, extrapolated to its outermost cations along the straight line of the electrostatic potential at its middle's atoms, whose slope is the field. In a polar (001) fluorite that line is fitted with a tail from each face, which falls to 31% a plane, so its field is the one that the middle would have without the faces' distortions. These ideal interfaces miss our marks against measured ones, which are rough, oxidised and full of defects. Our 52 barriers with HSE06's edges are a mean of 0.6 eV (28%) off, counting three that we couldn't calculate as wholly wrong, and their changes between electrodes 0.47 eV (94%), with 71% of signs right. In GaN the Fermi level always came out too near the valence band, by up to 1.2 eV. In our own tests, HSE06 in the whole stack differed from its edges alone by a mean of 0.15 eV, and by up to 0.7 (25%). An electrode twice as thick moved two stacks' barriers by up to 0.07 eV (3%), and Quantum ESPRESSO matched VASP's PBEsol barriers to a mean of 0.01 eV (under 1%). Faces of nearly the same energy can have very different barriers, and the search can miss a lower one. Between HfO₂, Hf₀.₅Zr₀.₅O₂ and ZrO₂ on one electrode, beyond the usual shift between those films, 30% of the barriers differed by over 0.25 eV (14% of their mean), and the worst by 2.5 eV, which can reverse the change on switching. So such a difference may come from the face that was found, and not from the film or electrode."], "members": [{"member": "HfO₂", "note": "Its cell has 79 Å², with an electrode strained by up to 1%. It has doubts on spin.", "r²SCAN+rVV10": 1.18, "PBEsol": 1.03, "LDA": 0.97, "RPBE": 1.11, "TASK": 1.53}, {"member": "Hf₀.₅Zr₀.₅O₂", "note": "Its cell has 79 Å², with an electrode strained by up to 1%. The film is reconstructed at the face that the polarisation points towards, which can move a barrier by several tenths of an eV. It has doubts on spin.", "r²SCAN+rVV10": 1.0, "PBEsol": 0.86, "LDA": 0.84, "RPBE": 0.89, "TASK": 1.19}, {"member": "ZrO₂", "note": "Its cell has 80 Å², with an electrode strained by up to 2%. The film is reconstructed at the face that the polarisation points towards, which can move a barrier by several tenths of an eV. It has doubts on spin, carriers that may spill into the film in r²SCAN+rVV10 and a barrier that electrons in the film probably pin.", "r²SCAN+rVV10": 0.72, "PBEsol": 0.61, "LDA": 0.59, "RPBE": 0.62, "TASK": 0.84}], "agreement": {"margin": 0.05, "all methods": {"on_each_member's_sign": {"agree": 3, "disagree": 0}, "on_each_pair's_order": {"agree": 3, "disagree": 0}}, "PBEsol against r²SCAN+rVV10": {"on_each_member's_sign": {"agree": 3, "disagree": 0}, "on_each_pair's_order": {"agree": 3, "disagree": 0}, "mean_difference": -0.133, "mean_absolute_difference_as_percent_of_the_mean_size": 13.8, "mean_absolute_difference_in_changes_between_members_as_percent_of_their_mean_size": 8.7}, "LDA against r²SCAN+rVV10": {"on_each_member's_sign": {"agree": 3, "disagree": 0}, "on_each_pair's_order": {"agree": 3, "disagree": 0}, "mean_difference": -0.167, "mean_absolute_difference_as_percent_of_the_mean_size": 17.2, "mean_absolute_difference_in_changes_between_members_as_percent_of_their_mean_size": 17.4}, "RPBE against r²SCAN+rVV10": {"on_each_member's_sign": {"agree": 3, "disagree": 0}, "on_each_pair's_order": {"agree": 3, "disagree": 0}, "mean_difference": -0.0933, "mean_absolute_difference_as_percent_of_the_mean_size": 9.7, "mean_absolute_difference_in_changes_between_members_as_percent_of_their_mean_size": 8.7}, "TASK against r²SCAN+rVV10": {"on_each_member's_sign": {"agree": 3, "disagree": 0}, "on_each_pair's_order": {"agree": 3, "disagree": 0}, "mean_difference": 0.22, "mean_absolute_difference_as_percent_of_the_mean_size": 22.8, "mean_absolute_difference_in_changes_between_members_as_percent_of_their_mean_size": 50.0}}}, {"quantity": "the upward polarisation in the film's middle, as a share of the bulk's at the same strain, after relaxing from the upward state", "methods_and_checks": ["Each is a shorted, periodic stack at 0 K, relaxed in r²SCAN+rVV10 in VASP from one domain, with interfaces that the learned potential PET-MAD proposed. The other methods are single points on that structure. The electrodes are strained onto the film, by amounts and in cells that can differ between members. An alloy is one ordered arrangement. A stack with an electrode of pure Fe, Co or Ni has collinear spin, and any other has no spin, even if it's magnetic. The barriers' changes on switching also miss our mark. Eight are a mean of 0.7 eV (130%) from measured ones, which is worse than guessing no change. SrRuO₃'s screening length on BaTiO₃ is 2.1 and 3.4 times two measured ones. An electrode twice as thick moved two stacks' changes by 0.05 eV (14 and 10%). Faces of nearly the same energy can have very different barriers, and the search can miss a lower one. Between HfO₂, Hf₀.₅Zr₀.₅O₂ and ZrO₂ on one electrode, beyond the usual shift between those films, 30% of the barriers differed by over 0.25 eV (14% of their mean), and the worst by 2.5 eV, which can reverse the change on switching. So such a difference may come from the face that was found, and not from the film or electrode."], "members": [{"member": "HfO₂", "note": "Its cell has 79 Å², with an electrode strained by up to 1%. It has doubts on spin.", "r²SCAN+rVV10": 1.06}, {"member": "Hf₀.₅Zr₀.₅O₂", "note": "Its cell has 79 Å², with an electrode strained by up to 1%. The film is reconstructed at the face that the polarisation points towards, which can move a barrier by several tenths of an eV. It has doubts on spin.", "r²SCAN+rVV10": 1.07}, {"member": "ZrO₂", "note": "Its cell has 80 Å², with an electrode strained by up to 2%. The film is reconstructed at the face that the polarisation points towards, which can move a barrier by several tenths of an eV. It has doubts on spin, carriers that may spill into the film in r²SCAN+rVV10 and a barrier that electrons in the film probably pin.", "r²SCAN+rVV10": 0.93}]}, {"quantity": "the downward polarisation in the film's middle, as a share of the bulk's at the same strain, after relaxing from the downward state", "methods_and_checks": ["Each is a shorted, periodic stack at 0 K, relaxed in r²SCAN+rVV10 in VASP from one domain, with interfaces that the learned potential PET-MAD proposed. The other methods are single points on that structure. The electrodes are strained onto the film, by amounts and in cells that can differ between members. An alloy is one ordered arrangement. A stack with an electrode of pure Fe, Co or Ni has collinear spin, and any other has no spin, even if it's magnetic. The barriers' changes on switching also miss our mark. Eight are a mean of 0.7 eV (130%) from measured ones, which is worse than guessing no change. SrRuO₃'s screening length on BaTiO₃ is 2.1 and 3.4 times two measured ones. An electrode twice as thick moved two stacks' changes by 0.05 eV (14 and 10%). Faces of nearly the same energy can have very different barriers, and the search can miss a lower one. Between HfO₂, Hf₀.₅Zr₀.₅O₂ and ZrO₂ on one electrode, beyond the usual shift between those films, 30% of the barriers differed by over 0.25 eV (14% of their mean), and the worst by 2.5 eV, which can reverse the change on switching. So such a difference may come from the face that was found, and not from the film or electrode."], "members": [{"member": "HfO₂", "note": "Its cell has 79 Å², with an electrode strained by up to 1%. It has doubts on spin.", "r²SCAN+rVV10": 1.01}, {"member": "Hf₀.₅Zr₀.₅O₂", "note": "Its cell has 79 Å², with an electrode strained by up to 1%. The film is reconstructed at the face that the polarisation points towards, which can move a barrier by several tenths of an eV. It has doubts on spin.", "r²SCAN+rVV10": 0.89}, {"member": "ZrO₂", "note": "Its cell has 80 Å², with an electrode strained by up to 2%. The film is reconstructed at the face that the polarisation points towards, which can move a barrier by several tenths of an eV. It has doubts on spin, carriers that may spill into the film in r²SCAN+rVV10 and a barrier that electrons in the film probably pin.", "r²SCAN+rVV10": 0.89}]}, {"quantity": "the top electrode's electron barrier with the polarisation pointing away from it, less that with it pointing towards it, in eV", "methods_and_checks": ["Each is a shorted, periodic stack at 0 K, relaxed in r²SCAN+rVV10 in VASP from one domain, with interfaces that the learned potential PET-MAD proposed. The other methods are single points on that structure. The electrodes are strained onto the film, by amounts and in cells that can differ between members. An alloy is one ordered arrangement. A stack with an electrode of pure Fe, Co or Ni has collinear spin, and any other has no spin, even if it's magnetic. A barrier is the distance from the Fermi level to the film's band edge, extrapolated to its outermost cations along the straight line of the electrostatic potential at its middle's atoms, whose slope is the field. In a polar (001) fluorite that line is fitted with a tail from each face, which falls to 31% a plane, so its field is the one that the middle would have without the faces' distortions. A cubic electrode on a perovskite starts from one registry in both polarities, and otherwise each polarity has its own lowest interfaces. A change in their bonding can outweigh the imperfect screening, and reverse the sign. The barriers' changes on switching also miss our mark. Eight are a mean of 0.7 eV (130%) from measured ones, which is worse than guessing no change. SrRuO₃'s screening length on BaTiO₃ is 2.1 and 3.4 times two measured ones. An electrode twice as thick moved two stacks' changes by 0.05 eV (14 and 10%). Faces of nearly the same energy can have very different barriers, and the search can miss a lower one. Between HfO₂, Hf₀.₅Zr₀.₅O₂ and ZrO₂ on one electrode, beyond the usual shift between those films, 30% of the barriers differed by over 0.25 eV (14% of their mean), and the worst by 2.5 eV, which can reverse the change on switching. So such a difference may come from the face that was found, and not from the film or electrode."], "members": [{"member": "HfO₂", "note": "Its cell has 79 Å², with an electrode strained by up to 1%. It has doubts on spin.", "r²SCAN+rVV10": -0.49, "PBEsol": -0.46, "LDA": -0.45, "RPBE": -0.47, "TASK": -0.55}, {"member": "Hf₀.₅Zr₀.₅O₂", "note": "Its cell has 79 Å², with an electrode strained by up to 1%. The film is reconstructed at the face that the polarisation points towards, which can move a barrier by several tenths of an eV. It has doubts on spin.", "r²SCAN+rVV10": -0.47, "PBEsol": -0.41, "LDA": -0.4, "RPBE": -0.44, "TASK": -0.55}, {"member": "ZrO₂", "note": "Its cell has 80 Å², with an electrode strained by up to 2%. The film is reconstructed at the face that the polarisation points towards, which can move a barrier by several tenths of an eV. It has doubts on spin, carriers that may spill into the film in r²SCAN+rVV10 and a barrier that electrons in the film probably pin.", "r²SCAN+rVV10": 0.07, "PBEsol": 0.09, "LDA": 0.09, "RPBE": 0.07, "TASK": 0.0}], "agreement": {"margin": 0.05, "all methods": {"on_each_member's_sign": {"agree": 2, "disagree": 0, "too_close_to_tell": 1}, "on_each_pair's_order": {"agree": 2, "disagree": 0, "too_close_to_tell": 1}}, "PBEsol against r²SCAN+rVV10": {"on_each_member's_sign": {"agree": 3, "disagree": 0}, "on_each_pair's_order": {"agree": 2, "disagree": 0, "too_close_to_tell": 1}, "mean_difference": 0.0367, "mean_absolute_difference_as_percent_of_the_mean_size": 10.7, "mean_absolute_difference_in_changes_between_members_as_percent_of_their_mean_size": 7.1}, "LDA against r²SCAN+rVV10": {"on_each_member's_sign": {"agree": 3, "disagree": 0}, "on_each_pair's_order": {"agree": 2, "disagree": 0, "too_close_to_tell": 1}, "mean_difference": 0.0433, "mean_absolute_difference_as_percent_of_the_mean_size": 12.6, "mean_absolute_difference_in_changes_between_members_as_percent_of_their_mean_size": 8.9}, "RPBE against r²SCAN+rVV10": {"on_each_member's_sign": {"agree": 3, "disagree": 0}, "on_each_pair's_order": {"agree": 2, "disagree": 0, "too_close_to_tell": 1}, "mean_difference": 0.0167, "mean_absolute_difference_as_percent_of_the_mean_size": 4.9, "mean_absolute_difference_in_changes_between_members_as_percent_of_their_mean_size": 5.4}, "TASK against r²SCAN+rVV10": {"on_each_member's_sign": {"agree": 2, "disagree": 0, "too_close_to_tell": 1}, "on_each_pair's_order": {"agree": 2, "disagree": 0, "too_close_to_tell": 1}, "mean_difference": -0.07, "mean_absolute_difference_as_percent_of_the_mean_size": 20.4, "mean_absolute_difference_in_changes_between_members_as_percent_of_their_mean_size": 3.6}}}, {"quantity": "the top electrode's effective screening length, in Å", "methods_and_checks": ["Each is a shorted, periodic stack at 0 K, relaxed in r²SCAN+rVV10 in VASP from one domain, with interfaces that the learned potential PET-MAD proposed. The other methods are single points on that structure. The electrodes are strained onto the film, by amounts and in cells that can differ between members. An alloy is one ordered arrangement. A stack with an electrode of pure Fe, Co or Ni has collinear spin, and any other has no spin, even if it's magnetic. A barrier is the distance from the Fermi level to the film's band edge, extrapolated to its outermost cations along the straight line of the electrostatic potential at its middle's atoms, whose slope is the field. In a polar (001) fluorite that line is fitted with a tail from each face, which falls to 31% a plane, so its field is the one that the middle would have without the faces' distortions. The effective screening length is ε₀ times the barrier's change on switching, over the displacement field's. A cubic electrode on a perovskite starts from one registry in both polarities, and otherwise each polarity has its own lowest interfaces. A change in their bonding can outweigh the imperfect screening, and reverse the sign. The barriers' changes on switching also miss our mark. Eight are a mean of 0.7 eV (130%) from measured ones, which is worse than guessing no change. SrRuO₃'s screening length on BaTiO₃ is 2.1 and 3.4 times two measured ones. An electrode twice as thick moved two stacks' changes by 0.05 eV (14 and 10%). Faces of nearly the same energy can have very different barriers, and the search can miss a lower one. Between HfO₂, Hf₀.₅Zr₀.₅O₂ and ZrO₂ on one electrode, beyond the usual shift between those films, 30% of the barriers differed by over 0.25 eV (14% of their mean), and the worst by 2.5 eV, which can reverse the change on switching. So such a difference may come from the face that was found, and not from the film or electrode."], "members": [{"member": "HfO₂", "note": "Its cell has 79 Å², with an electrode strained by up to 1%. It has doubts on spin.", "r²SCAN+rVV10": -0.038}, {"member": "Hf₀.₅Zr₀.₅O₂", "note": "Its cell has 79 Å², with an electrode strained by up to 1%. The film is reconstructed at the face that the polarisation points towards, which can move a barrier by several tenths of an eV. It has doubts on spin.", "r²SCAN+rVV10": -0.039}, {"member": "ZrO₂", "note": "Its cell has 80 Å², with an electrode strained by up to 2%. The film is reconstructed at the face that the polarisation points towards, which can move a barrier by several tenths of an eV. It has doubts on spin, carriers that may spill into the film in r²SCAN+rVV10 and a barrier that electrons in the film probably pin.", "r²SCAN+rVV10": 0.006}]}, {"quantity": "the built-in voltage, as the top's electron barrier less the bottom's at no displacement field, in V", "methods_and_checks": ["Each is a shorted, periodic stack at 0 K, relaxed in r²SCAN+rVV10 in VASP from one domain, with interfaces that the learned potential PET-MAD proposed. The other methods are single points on that structure. The electrodes are strained onto the film, by amounts and in cells that can differ between members. An alloy is one ordered arrangement. A stack with an electrode of pure Fe, Co or Ni has collinear spin, and any other has no spin, even if it's magnetic. A barrier is the distance from the Fermi level to the film's band edge, extrapolated to its outermost cations along the straight line of the electrostatic potential at its middle's atoms, whose slope is the field. In a polar (001) fluorite that line is fitted with a tail from each face, which falls to 31% a plane, so its field is the one that the middle would have without the faces' distortions. The four built-in voltages that we checked against measurements were a mean of 1.3 V (about 190%) off, and two had the wrong sign. Faces of nearly the same energy can have very different barriers, and the search can miss a lower one. Between HfO₂, Hf₀.₅Zr₀.₅O₂ and ZrO₂ on one electrode, beyond the usual shift between those films, 30% of the barriers differed by over 0.25 eV (14% of their mean), and the worst by 2.5 eV, which can reverse the change on switching. So such a difference may come from the face that was found, and not from the film or electrode."], "members": [{"member": "HfO₂", "note": "Its cell has 79 Å², with an electrode strained by up to 1%. It has doubts on spin.", "r²SCAN+rVV10": 0.18, "PBEsol": 0.17, "LDA": 0.18, "RPBE": 0.17, "TASK": 0.17}, {"member": "Hf₀.₅Zr₀.₅O₂", "note": "Its cell has 79 Å², with an electrode strained by up to 1%. The film is reconstructed at the face that the polarisation points towards, which can move a barrier by several tenths of an eV. It has doubts on spin.", "r²SCAN+rVV10": 0.54, "PBEsol": 0.49, "LDA": 0.49, "RPBE": 0.51, "TASK": 0.59}, {"member": "ZrO₂", "note": "Its cell has 80 Å², with an electrode strained by up to 2%. The film is reconstructed at the face that the polarisation points towards, which can move a barrier by several tenths of an eV. It has doubts on spin, carriers that may spill into the film in r²SCAN+rVV10 and a barrier that electrons in the film probably pin.", "r²SCAN+rVV10": 0.11, "PBEsol": 0.05, "LDA": 0.04, "RPBE": 0.09, "TASK": 0.23}], "agreement": {"margin": 0.05, "all methods": {"on_each_member's_sign": {"agree": 2, "disagree": 0, "too_close_to_tell": 1}, "on_each_pair's_order": {"agree": 2, "disagree": 1}}, "PBEsol against r²SCAN+rVV10": {"on_each_member's_sign": {"agree": 2, "disagree": 0, "too_close_to_tell": 1}, "on_each_pair's_order": {"agree": 3, "disagree": 0}, "mean_difference": -0.04, "mean_absolute_difference_as_percent_of_the_mean_size": 14.5, "mean_absolute_difference_in_changes_between_members_as_percent_of_their_mean_size": 11.6}, "LDA against r²SCAN+rVV10": {"on_each_member's_sign": {"agree": 2, "disagree": 0, "too_close_to_tell": 1}, "on_each_pair's_order": {"agree": 3, "disagree": 0}, "mean_difference": -0.04, "mean_absolute_difference_as_percent_of_the_mean_size": 14.5, "mean_absolute_difference_in_changes_between_members_as_percent_of_their_mean_size": 16.3}, "RPBE against r²SCAN+rVV10": {"on_each_member's_sign": {"agree": 3, "disagree": 0}, "on_each_pair's_order": {"agree": 3, "disagree": 0}, "mean_difference": -0.02, "mean_absolute_difference_as_percent_of_the_mean_size": 7.2, "mean_absolute_difference_in_changes_between_members_as_percent_of_their_mean_size": 4.7}, "TASK against r²SCAN+rVV10": {"on_each_member's_sign": {"agree": 3, "disagree": 0}, "on_each_pair's_order": {"agree": 2, "disagree": 1}, "mean_difference": 0.0533, "mean_absolute_difference_as_percent_of_the_mean_size": 21.7, "mean_absolute_difference_in_changes_between_members_as_percent_of_their_mean_size": 30.2}}}, {"quantity": "the energy polarised upwards less downwards, in J/m²", "methods_and_checks": ["Each is a shorted, periodic stack at 0 K, relaxed in r²SCAN+rVV10 in VASP from one domain, with interfaces that the learned potential PET-MAD proposed. The other methods are single points on that structure. The electrodes are strained onto the film, by amounts and in cells that can differ between members. An alloy is one ordered arrangement. A stack with an electrode of pure Fe, Co or Ni has collinear spin, and any other has no spin, even if it's magnetic. These energies have no measured values to be checked against. Faces of nearly the same energy can have very different barriers, and the search can miss a lower one. Between HfO₂, Hf₀.₅Zr₀.₅O₂ and ZrO₂ on one electrode, beyond the usual shift between those films, 30% of the barriers differed by over 0.25 eV (14% of their mean), and the worst by 2.5 eV, which can reverse the change on switching. So such a difference may come from the face that was found, and not from the film or electrode."], "members": [{"member": "HfO₂", "note": "Its cell has 79 Å², with an electrode strained by up to 1%. It has doubts on spin.", "r²SCAN+rVV10": -0.03, "PBEsol": -0.01, "LDA": 0.0, "RPBE": -0.02}, {"member": "Hf₀.₅Zr₀.₅O₂", "note": "Its cell has 79 Å², with an electrode strained by up to 1%. The film is reconstructed at the face that the polarisation points towards, which can move a barrier by several tenths of an eV. It has doubts on spin.", "r²SCAN+rVV10": -0.02, "PBEsol": 0.08, "LDA": 0.21, "RPBE": -0.14}, {"member": "ZrO₂", "note": "Its cell has 80 Å², with an electrode strained by up to 2%. The film is reconstructed at the face that the polarisation points towards, which can move a barrier by several tenths of an eV. It has doubts on spin, carriers that may spill into the film in r²SCAN+rVV10 and a barrier that electrons in the film probably pin.", "r²SCAN+rVV10": -0.14, "PBEsol": -0.14, "LDA": -0.13, "RPBE": -0.13}], "agreement": {"margin": 0.03, "all methods": {"on_each_member's_sign": {"agree": 1, "disagree": 1, "too_close_to_tell": 1}, "on_each_pair's_order": {"agree": 1, "disagree": 1, "too_close_to_tell": 1}}, "PBEsol against r²SCAN+rVV10": {"on_each_member's_sign": {"agree": 1, "disagree": 0, "too_close_to_tell": 2}, "on_each_pair's_order": {"agree": 2, "disagree": 0, "too_close_to_tell": 1}, "mean_difference": 0.04, "mean_absolute_difference_as_percent_of_the_mean_size": 63.2, "mean_absolute_difference_in_changes_between_members_as_percent_of_their_mean_size": 83.3}, "LDA against r²SCAN+rVV10": {"on_each_member's_sign": {"agree": 1, "disagree": 0, "too_close_to_tell": 2}, "on_each_pair's_order": {"agree": 2, "disagree": 0, "too_close_to_tell": 1}, "mean_difference": 0.09, "mean_absolute_difference_as_percent_of_the_mean_size": 142.1, "mean_absolute_difference_in_changes_between_members_as_percent_of_their_mean_size": 183.3}, "RPBE against r²SCAN+rVV10": {"on_each_member's_sign": {"agree": 1, "disagree": 0, "too_close_to_tell": 2}, "on_each_pair's_order": {"agree": 1, "disagree": 0, "too_close_to_tell": 2}, "mean_difference": -0.0333, "mean_absolute_difference_as_percent_of_the_mean_size": 73.7, "mean_absolute_difference_in_changes_between_members_as_percent_of_their_mean_size": 108.3}}}, {"quantity": "the energy of the change, with the film polarised upwards, in eV for each atom or OH added, removed or replaced, against the gases' molecules", "methods_and_checks": ["Each is a shorted, periodic stack at 0 K, relaxed in r²SCAN+rVV10 in VASP from one domain, with interfaces that the learned potential PET-MAD proposed. The other methods are single points on that structure. The electrodes are strained onto the film, by amounts and in cells that can differ between members. An alloy is one ordered arrangement. A stack with an electrode of pure Fe, Co or Ni has collinear spin, and any other has no spin, even if it's magnetic. These energies have no measured values to be checked against. Faces of nearly the same energy can have very different barriers, and the search can miss a lower one. Between HfO₂, Hf₀.₅Zr₀.₅O₂ and ZrO₂ on one electrode, beyond the usual shift between those films, 30% of the barriers differed by over 0.25 eV (14% of their mean), and the worst by 2.5 eV, which can reverse the change on switching. So such a difference may come from the face that was found, and not from the film or electrode."], "members": [{"member": "HfO₂", "note": "Its cell has 79 Å², with an electrode strained by up to 1%. It has doubts on spin.", "r²SCAN+rVV10": -0.89, "PBEsol": -0.89, "LDA": -1.06, "RPBE": -0.58}, {"member": "Hf₀.₅Zr₀.₅O₂", "note": "Its cell has 79 Å², with an electrode strained by up to 1%. The film is reconstructed at the face that the polarisation points towards, which can move a barrier by several tenths of an eV. It has doubts on spin.", "r²SCAN+rVV10": -0.65, "PBEsol": -0.56, "LDA": -0.54, "RPBE": -0.59}, {"member": "ZrO₂", "note": "Its cell has 80 Å², with an electrode strained by up to 2%. The film is reconstructed at the face that the polarisation points towards, which can move a barrier by several tenths of an eV. It has doubts on spin, carriers that may spill into the film in r²SCAN+rVV10 and a barrier that electrons in the film probably pin.", "r²SCAN+rVV10": -0.93, "PBEsol": -1.0, "LDA": -1.18, "RPBE": -0.65}], "agreement": {"margin": 0.05, "all methods": {"on_each_member's_sign": {"agree": 3, "disagree": 0}, "on_each_pair's_order": {"agree": 1, "disagree": 0, "too_close_to_tell": 2}}, "PBEsol against r²SCAN+rVV10": {"on_each_member's_sign": {"agree": 3, "disagree": 0}, "on_each_pair's_order": {"agree": 2, "disagree": 0, "too_close_to_tell": 1}, "mean_difference": 0.00667, "mean_absolute_difference_as_percent_of_the_mean_size": 6.5, "mean_absolute_difference_in_changes_between_members_as_percent_of_their_mean_size": 57.1}, "LDA against r²SCAN+rVV10": {"on_each_member's_sign": {"agree": 3, "disagree": 0}, "on_each_pair's_order": {"agree": 2, "disagree": 0, "too_close_to_tell": 1}, "mean_difference": -0.103, "mean_absolute_difference_as_percent_of_the_mean_size": 21.5, "mean_absolute_difference_in_changes_between_members_as_percent_of_their_mean_size": 128.6}, "RPBE against r²SCAN+rVV10": {"on_each_member's_sign": {"agree": 3, "disagree": 0}, "on_each_pair's_order": {"agree": 1, "disagree": 0, "too_close_to_tell": 2}, "mean_difference": 0.217, "mean_absolute_difference_as_percent_of_the_mean_size": 26.3, "mean_absolute_difference_in_changes_between_members_as_percent_of_their_mean_size": 89.3}}}, {"quantity": "the energy of the change, with the film polarised downwards, in eV for each atom or OH added, removed or replaced, against the gases' molecules", "methods_and_checks": ["Each is a shorted, periodic stack at 0 K, relaxed in r²SCAN+rVV10 in VASP from one domain, with interfaces that the learned potential PET-MAD proposed. The other methods are single points on that structure. The electrodes are strained onto the film, by amounts and in cells that can differ between members. An alloy is one ordered arrangement. A stack with an electrode of pure Fe, Co or Ni has collinear spin, and any other has no spin, even if it's magnetic. These energies have no measured values to be checked against. Faces of nearly the same energy can have very different barriers, and the search can miss a lower one. Between HfO₂, Hf₀.₅Zr₀.₅O₂ and ZrO₂ on one electrode, beyond the usual shift between those films, 30% of the barriers differed by over 0.25 eV (14% of their mean), and the worst by 2.5 eV, which can reverse the change on switching. So such a difference may come from the face that was found, and not from the film or electrode."], "members": [{"member": "HfO₂", "note": "Its cell has 79 Å², with an electrode strained by up to 1%. It has doubts on spin.", "r²SCAN+rVV10": -0.84, "PBEsol": -0.87, "LDA": -1.05, "RPBE": -0.56}, {"member": "Hf₀.₅Zr₀.₅O₂", "note": "Its cell has 79 Å², with an electrode strained by up to 1%. The film is reconstructed at the face that the polarisation points towards, which can move a barrier by several tenths of an eV. It has doubts on spin.", "r²SCAN+rVV10": -0.61, "PBEsol": -0.68, "LDA": -0.88, "RPBE": -0.36}, {"member": "ZrO₂", "note": "Its cell has 80 Å², with an electrode strained by up to 2%. The film is reconstructed at the face that the polarisation points towards, which can move a barrier by several tenths of an eV. It has doubts on spin, carriers that may spill into the film in r²SCAN+rVV10 and a barrier that electrons in the film probably pin.", "r²SCAN+rVV10": -0.7, "PBEsol": -0.76, "LDA": -0.96, "RPBE": -0.44}], "agreement": {"margin": 0.05, "all methods": {"on_each_member's_sign": {"agree": 3, "disagree": 0}, "on_each_pair's_order": {"agree": 3, "disagree": 0}}, "PBEsol against r²SCAN+rVV10": {"on_each_member's_sign": {"agree": 3, "disagree": 0}, "on_each_pair's_order": {"agree": 3, "disagree": 0}, "mean_difference": -0.0533, "mean_absolute_difference_as_percent_of_the_mean_size": 7.4, "mean_absolute_difference_in_changes_between_members_as_percent_of_their_mean_size": 17.4}, "LDA against r²SCAN+rVV10": {"on_each_member's_sign": {"agree": 3, "disagree": 0}, "on_each_pair's_order": {"agree": 3, "disagree": 0}, "mean_difference": -0.247, "mean_absolute_difference_as_percent_of_the_mean_size": 34.4, "mean_absolute_difference_in_changes_between_members_as_percent_of_their_mean_size": 26.1}, "RPBE against r²SCAN+rVV10": {"on_each_member's_sign": {"agree": 3, "disagree": 0}, "on_each_pair's_order": {"agree": 3, "disagree": 0}, "mean_difference": 0.263, "mean_absolute_difference_as_percent_of_the_mean_size": 36.7, "mean_absolute_difference_in_changes_between_members_as_percent_of_their_mean_size": 13.0}}}]}